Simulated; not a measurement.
{"formula": "BaCaB12", "space_group": "Fm-3m", "property": "optical response and colour of a metal", "method": {"name": "r²SCAN", "program": "dft", "known_error": "In our tests on 21 metals, its reflectance near 633 nm missed the measured one by 4 percentage points in the median, but by 19 to 28 in copper, TiN and AuAl₂, and in an earlier test by 38 in VN."}, "notes": ["The spectrum is that of independent particles, without local fields or spin–orbit coupling. The free electrons' damping isn't calculated, but taken as 0.1 eV. The transitions between bands are smeared by 0.1 eV, and their lifetimes, which would smooth peaks and dips, are left out.", "A reflectance is a flat surface's at normal incidence, and the colour is that of its mirror reflection in daylight. They and ε are means over polarisations. The film is free-standing and has that mean ε, and the sunlight is AM1.5G. The sphere is far smaller than the wavelength, and a value for a range is a mean over photon energy."], "caution": "Some of these results are doubtful; see the notes after them.", "structure": {"cell": {"a": 8.412}, "sites": [["Ba", "4a", 0, 0, 0], ["Ca", "4b", 0.5, 0.5, 0.5], ["B", "48g", 0.1019, 0.25, 0.25]], "relaxed_in": "r²SCAN", "starting_structure": "a calculated one from the Alexandria database"}, "values": {"unscreened_plasma_energy_of_free_electrons_eV": null, "lowest_plasmon_eV": null, "interband_onset_eV": 2.09, "reflectance_percent": {"450 nm": 32, "550 nm": 33, "633 nm": 30, "650 nm": 29}, "permittivity_at_633_nm": {"ε1": 12, "ε2": 0.36}, "interband_ε2": {"0.5 eV": 0.0, "0.75 eV": 0.01, "1 eV": 0.01, "1.25 eV": 0.03, "1.5 eV": 0.06, "2 eV": 0.44, "3 eV": 5.9, "5 eV": 8.3}, "colour_CIELAB": {"L*": 64, "a*": -3, "b*": 0, "C*": 3}, "sunlight_absorbed_by_an_opaque_piece_percent": 71, "daylight_through_a_10_nm_film_percent": 58, "absorption_of_a_small_sphere_in_water_um2_per_um3": {"400 to 700 nm": 4.2, "700 to 1350 nm": 0.05}, "mean_interband_ε2_from_800_to_2500_nm": 0.02}, "ground_state": {"method": "r²SCAN", "program": "dft", "energy_above_hull_meV_per_atom": 9, "magnetic_order": "none"}, "notes_on_the_results": {"notes": ["In this method it is a semimetal, whose few free carriers depend on how the Fermi level is smeared. Their plasma energy comes out about 0.5 eV, which is too rough to count as a value, and the plasmon gets none either.", "Up to 8 eV, the mean ε₂ of the transitions between bands has local peaks of 11 at 4.0 eV, 9.3 at 5.2 eV and 7.8 at 7.2 eV. It first reaches 1 at 2.09 eV.", "The absorption of a small sphere of it in water has no strong, clear peak between 0.5 and 5 eV, but rises to 29 μm² per μm³ by 5 eV. The sphere's plasmon needs ε₁ near −3.5 and a small ε₂.", "The remaining notes are on the crystal's structure and ground state.", "The ground state's bands, in r²SCAN, touch or overlap only slightly, and that functional can close a real gap."]}, "run_times": {"this_property": ["r²SCAN single point with independent-particle optics (14 atoms, 432 k-points, 89 bands, k·p interpolation between the k-points): 36 s on 4 vCPUs (AMD EPYC)."]}}